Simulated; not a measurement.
{"formula": "CuInTiS3", "space_group": "P2_1/m", "property": "relaxed structure and formation energy", "method": {"name": "r²SCAN", "program": "dft", "known_error": "On compounds other than oxides and halides in our tests, it missed measured formation enthalpies by 0.06 eV per atom and volumes by 1.6% on average. Its competing phases and elements may have used any of our builds. Put on one zero, their energies agreed within 0.13 meV per atom in nine of ten, but about one magnetic run in fifty ended in another state."}, "notes": ["A learned potential took the relaxation's first steps, and DFT finished it. No distortion of lower symmetry was looked for, except any that an order of spins or orbitals brings, so the crystal may be unstable against one.", "The hull is built from a list of measured and predicted phases of these elements, in the same method. Most of those were relaxed by a learned potential and then loosely by DFT, which in a few left the potential's cell as it was.", "In our tests the cohesive energies of 22 transition metals missed by 0.4 eV per atom on average, and a compound carries its elements' errors in proportion.", "A label such as S1 counts that element's sites, in the structure's order.", "Our list of phases has no other structure of this formula, so none was compared.", "r²SCAN puts Cu's and Ag's filled d levels too high, so such a compound's gap is typically 0.6 to 1.1 eV too narrow, and can close."], "caution": "Some of these results are doubtful; see the notes after them.", "structure": {"cell": {"a": 8.117, "b": 3.584, "c": 8.961, "beta": 111.57}, "sites": [["Cu", "2e", 0.0785, 0.25, 0.1064], ["In", "2e", 0.2408, 0.25, 0.7472], ["Ti", "2e", 0.6917, 0.25, 0.6632], ["S", "2e", 0.1154, 0.25, 0.3687], ["S", "2e", 0.5312, 0.25, 0.3618], ["S", "2e", 0.7705, 0.25, 0.9441]], "relaxed_in": "r²SCAN", "before_relaxation": {"source": "a calculated one from the Alexandria database", "space_group": "P2_1/m", "cell": {"a": 8.149, "b": 3.59, "c": 9.028, "beta": 111.73}, "sites": [["Cu", "2e", 0.0795, 0.25, 0.1071], ["In", "2e", 0.2367, 0.25, 0.7481], ["Ti", "2e", 0.6906, 0.25, 0.6637], ["S", "2e", 0.1159, 0.25, 0.3689], ["S", "2e", 0.5318, 0.25, 0.3633], ["S", "2e", 0.7684, 0.25, 0.9448]]}}, "values": {"formation_energy_eV_per_atom": -0.939, "energy_above_hull_meV_per_atom": 89, "cohesive_energy_eV_per_atom": 4.25, "band_gap_eV": 0.15, "gap_is_direct": false, "least_direct_gap_eV": 0.28, "density_g_per_cm3": 4.42, "volume_Å3_per_atom": 20.2, "magnetic_order": "none", "dimensions_of_bonding": 3, "is_polar": false, "nearest_neighbours_Å": {"Cu–S": 2.26, "Ti–S": 2.36, "In–S": 2.99}, "neighbours": {"Cu": "4 S (1 at 2.26, 2 at 2.31 and 1 at 2.39 Å), 2 Cu at 2.59 Å and 2 Ti at 2.85 Å [CuS₄ tetrahedron, angles 102 to 113°]", "In": "7 S at 2.99 to 3.33 Å and 2 In at 3.58 Å", "Ti": "6 S at 2.36 to 2.53 Å and 2 Cu at 2.85 Å [TiS₆ octahedron, angles 80 to 101°]", "S1": "1 Cu at 2.26 Å, 2 Ti at 2.46 Å and 3 In (1 at 3.16 and 2 at 3.23 Å)", "S2": "3 Ti (2 at 2.50 and 1 at 2.53 Å) and 2 In at 2.99 Å", "S3": "3 Cu (2 at 2.31 and 1 at 2.39 Å), 1 Ti at 2.36 Å and 2 In at 3.33 Å"}, "shortest_distances_of_other_pairs_Å": {"Ti–Ti": 3.58, "Cu–In": 3.76, "In–Ti": 4.0}, "lowest_mixture_of_other_formulas": [{"formula": "CuTi2S4", "space_group": "Fd-3m", "share_of_atoms": 0.583, "formation_energy_eV_per_atom": -1.359, "structure_is_from": "the Materials Project"}, {"formula": "InS", "space_group": "P6_3/mmc", "share_of_atoms": 0.333, "formation_energy_eV_per_atom": -0.707, "structure_is_by_analogy": true}, {"formula": "Cu", "share_of_atoms": 0.083}], "energy_above_that_mixture_meV_per_atom": 89}, "notes_on_the_results": {"notes": ["With a gap as narrow as this crystal's, r²SCAN can put the wrong valley lowest, as it does in Ge.", "Through its 4 S, Cu shares edges with 2 Cu, 3 In and 2 Ti, and corners with 2 Cu (Cu–S–Cu 102°), 3 In and 1 Ti. Through its 7 S, In shares faces with 2 In, edges with 3 Cu, 2 In and 4 Ti, and corners with 3 Cu and 6 Ti. Through its 6 S, Ti shares edges with 2 Cu, 4 In and 4 Ti, and corners with 1 Cu and 6 In.", "The formation energy is relative to fcc Cu, tetragonal In, ω-Ti (lower in r²SCAN than its usual form) and orthorhombic S₈.", "The InS in the mixture lies 5 meV per atom below a measured form, which is in space group Pnnm (COD 1540925).", "No moments survive from a start with parallel spins.", "The band gap is indirect, from the zone-boundary point k = (0.5, 0, −0.5) to the zone-boundary point k = (0.5, 0, 0). The least direct gap lies at a point near k = (0.44, 0, −0.4). Here k is in the reciprocal axes of the conventional cell."]}, "run_times": {"relaxation_and_ground_state": ["The learned potential PET-MAD, first guess at the structure, which DFT may not use (12 atoms): 13 s on 4 vCPUs (AMD EPYC).", "r²SCAN single point, 4 runs (12 atoms): from 11 s (48 k-points, light settings) to 21 s (192 k-points) on 4 vCPUs (AMD EPYC), summing to 68 s.", "r²SCAN relaxation, 2 runs (12 atoms): 10 s (168 k-points, 2 steps) and 13 s (72 k-points, 8 steps) on 16 vCPUs (AMD EPYC).", "r²SCAN single point with band energies (12 atoms, 100 k-points, bands at 165 k-points): 11 s on 16 vCPUs (AMD EPYC).", "r²SCAN single point with band energies, 2 runs (12 atoms, 100 k-points, bands at 22 k-points): 17 to 19 s each on 4 vCPUs (AMD EPYC).", "Together these used 17 vCPU-minutes."]}}